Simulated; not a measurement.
{"formula": "FeRh2Zn", "space_group": "P4/mmm", "property": "magnetocrystalline anisotropy and orbital moments", "method": {"name": "r²SCAN with spin–orbit coupling, in the projected form, by second variation, summed by tetrahedra", "program": "dft", "known_error": "On 20 ferromagnetic metals in our tests, given their measured structures and orders, it had the measured easy direction for 16 and the anisotropy constant within a factor of two for 10, but another order can reverse its sign. r²SCAN has no unique form for spins that can tilt. On 60 random magnets with small cells, in the DFT code but with smearing, older PAW data and coarser k-meshes, the spin–orbit part in its multicollinear form, which we trust less, differed from the projected form's by a median of 21%, and had the other sign for 6. In the projected form, second variation came within 10% of self-consistent runs for 56 of the 58 of those that had both."}, "notes": ["The anisotropy is for 0 K, and includes the dipolar energy. We haven't tested the orbital moments against measurements.", "The remaining notes are on the crystal's structure and ground state.", "r²SCAN puts the magnetic metals Cr, Fe and Co too low in energy beside many of their compounds, so one that has been made can seem unstable, most of all where that element is among its competing phases.", "r²SCAN can give a metal moments that are too large, or that the real one lacks, and can choose the wrong order."], "structure": {"cell": {"a": 4.189, "c": 3.018}, "sites": [["Fe", "1a", 0, 0, 0], ["Rh", "2e", 0, 0.5, 0.5], ["Zn", "1c", 0.5, 0.5, 0]], "relaxed_in": "r²SCAN", "starting_structure": "a calculated one from the Open Quantum Materials Database"}, "values": {"anisotropy_constant_MJ_per_m3": 0.67, "anisotropy_energy_meV_per_magnetic_atom": 0.22, "easy_axis": "c", "direction_is_clear_of_the_k_point_error": true, "orbital_moments_μB": {"spins along c": {"Fe": 0.053}, "spins along a": {"Fe": 0.057}}}, "ground_state": {"method": "r²SCAN", "program": "dft", "energy_above_hull_meV_per_atom": 43, "magnetic_order": "antiferromagnetic"}, "notes_on_the_results": {"notes": ["In the calculated order, spins are parallel out to 3.02 Å, and opposed in all of the Fe–Fe pairs at 4.19 Å and in all at 5.16 Å. The real crystal's pattern can be another.", "Spin–orbit coupling is added to the collinear state by second variation. In r²SCAN the spin moments within atomic spheres are Fe ±3.45 μB.", "The easy axis is c. Spins at right angles to it, along a, cost 0.221 meV per magnetic atom more, so K = 0.67 MJ/m³, to within about 0.04 from the k-points and how they are summed.", "In meV per magnetic atom, the energy along a less that along c is made of +0.140 from spin–orbit coupling in second variation with smearing, +0.003 from removing the smearing and +0.078 from the dipolar fields between the atoms (without a sample's shape). Half the change in each element's spin–orbit energy is Fe −0.140, Rh +0.271, Zn −0.002. That splits what two elements cause together equally between them, and would add up to the first part if second order were exact.", "Orbital moments are means over a site's atoms, projected on orthogonalised (Löwdin) atomic orbitals, in second variation, and positive where parallel to the atom's spin.", "The dipolar part is summed over the spin density of the run without spin–orbit coupling. It leaves out each atom's field on itself, taking an atom to be all the points that lie nearest to it. With touching spheres as the atoms, it would be +0.077 meV per magnetic atom, in place of +0.078.", "In its projected form, r²SCAN sees the spin density only along the direction that is being tested, so a tilt of the spins away from that direction has no exchange field.", "The finest k-mesh has 3,456 points. The directions' energies are summed on it by tetrahedra, which have no smearing but converge more slowly with the k-mesh. The density, the spin and orbital moments and the elements' shares have a Gaussian smearing of 0.1 eV. The PAW data and the cutoff, of 561 eV, are the defaults of the DFT code.", "The remaining notes are on the crystal's structure and ground state.", "The crystal lies 43 meV per atom above another structure of this formula, one from the Materials Project in space group Fm-3m."]}, "run_times": {"this_property": ["r²SCAN single point (8 atoms, 432 k-points, spin-polarised): 14 s on 4 vCPUs (Intel Xeon).", "NumPy and SciPy, dipolar sum over the spin density: 3 s on 4 vCPUs (Intel Xeon).", "r²SCAN single point with force-theorem magnetic anisotropy, continued from the converged state (8 atoms, 432 k-points, 3,456-point k-mesh for the non-self-consistent bands, spin-polarised): 2.3 min on 4 vCPUs (Intel Xeon).", "Together these used 10 vCPU-minutes."]}}